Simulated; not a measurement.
{"formula": "YVO4", "space_group": "I4_1/amd", "property": "relaxed structure and ground state", "method": {"name": "BLYP", "program": "dft", "in_general": "The crystal is relaxed with density functional theory in a plane-wave PAW code, using BLYP, a GGA functional, with spin. DFT starts from a learned potential's guess (PET-MAD or PET-OMat) where that lies near the starting structure, and from the starting structure too where the guess goes far. A few collinear magnetic orders are tried wherever a moment survives, and the relaxation keeps the starting symmetry unless such an order lowers it. All this is at 0 K, for perfectly ordered crystals, without zero-point energy, spin–orbit coupling, a Hubbard U or long-range dispersion forces."}, "values": {"volume_Å3_per_atom": 13.96, "density_g_per_cm3": 4.04, "formation_energy_eV_per_atom": -3.215, "band_gap_eV": 2.84, "least_direct_gap_eV": 2.84, "magnetic_order": "none"}, "structure": {"origin_choice": 2, "cell": {"a": 7.25, "c": 6.377}, "sites": [["Y", "4a", 0, 0.75, 0.125], ["V", "4b", 0, 0.25, 0.375], ["O", "16h", 0, 0.0664, 0.2018]], "relaxed_in": "BLYP", "starting_structure": "a measured one from the Crystallography Open Database", "before_relaxation": {"space_group": "I4_1/amd", "origin_choice": 2, "cell": {"a": 7.118, "c": 6.289}, "sites": [["Y", "4a", 0, 0.75, 0.125], ["V", "4b", 0, 0.25, 0.375], ["O", "16h", 0, 0.0658, 0.2008]]}}, "measured": ["Measured at an unlisted temperature: a = 7.118 Å and c = 6.289 Å (Chakoumakos et al., Journal of Solid State Chemistry, 1994; COD 9009764). The relaxed volume is 5.2% larger. In the measured cell, the relaxed fractional coordinates put every atom within 0.01 Å of its measured place."], "notes_on_the_results": {"notes": ["Relaxed YVO₄: space group I4_1/amd, 12 atoms in the primitive cell, 13.96 Å³ per atom, 4.04 g/cm³", "Neighbours: Y has 8 O (4 at 2.35 and 4 at 2.47 Å) [distorted YO₈ triangular dodecahedron]. V has 4 O at 1.73 Å [VO₄ tetrahedron, angles 101 to 114°]. O has 1 V at 1.73 Å and 2 Y at 2.35 and 2.47 Å. The shortest Y–V distance is 3.19 Å, Y–Y 3.96 Å and V–V 3.96 Å.", "Formation energy: −3.215 eV per atom, from hcp Y (space group P6_3/mmc), bcc V (space group Im-3m) and O₂ molecules.", "Magnetism: no moments survive from a start with parallel spins.", "Band gap (BLYP): 2.84 eV, direct, at Γ."]}, "run_times": {"this_calculation": ["BLYP single point, 2 runs (12 atoms): 5 s (6×6×6 k-mesh) and 11 s (4×4×4 k-mesh, spin-polarised) on 4 vCPUs.", "BLYP relaxation (12 atoms, 4×4×4 k-mesh, 7 steps): 10 s on 4 vCPUs (AMD EPYC).", "BLYP single point with band energies, 3 runs (12 atoms, 4×4×4 k-mesh): from 2 s (bands at 9 k-points) to 11 s (bands at 60 k-points) on 4 vCPUs, summing to 16 s.", "Together these used 2.8 vCPU-minutes."]}}